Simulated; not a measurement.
{"formula": "GaHf6N3", "space_group": "P2_1/m", "property": "Bader charges", "method": {"name": "r²SCAN, with Bader's analysis of the density", "program": "our DFT code", "known_error": "In our tests on over 100 crystals, our DFT code's and VASP's mean charges of an element differed by 0.01 e in the median, and by about 0.3 e at most, in perchlorates, where our DFT code's match a calculation with all the electrons."}, "notes": ["Sites are numbered by element in the order of the structure's list, and are given only where an element's atoms differ by 0.05 e or more.", "A Bader charge is not an oxidation state: in a salt it's usually smaller, and in an alloy it also counts how the atoms share the space.", "Our own script averages the atoms' charges, and gives any maximum of the density on a bond between two like atoms of a non-metal or metalloid to those atoms.", "Electrons between the atoms, as in an electride, count as an atom's unless the density has a maximum there.", "The values leave out spin–orbit coupling."], "structure": {"cell": {"a": 10.033, "b": 3.199, "c": 10.057, "beta": 108.67}, "sites": [["Ga", "2e", 0.1136, 0.25, 0.3713], ["Hf", "2e", 0.0451, 0.25, 0.8715], ["Hf", "2e", 0.2574, 0.25, 0.1693], ["Hf", "2e", 0.4507, 0.25, 0.737], ["Hf", "2e", 0.6379, 0.25, 0.5469], ["Hf", "2e", 0.6545, 0.25, 0.0509], ["Hf", "2e", 0.8423, 0.25, 0.3661], ["N", "2e", 0.2351, 0.25, 0.7856], ["N", "2e", 0.4502, 0.25, 0.3561], ["N", "2e", 0.8594, 0.25, 0.9779]], "relaxed_in": "r²SCAN", "starting_structure": "a calculated one from the Alexandria database"}, "values": {"mean_charges_e": {"Ga": -1.57, "Hf": 1.24, "N": -1.96}, "charges_of_unlike_sites_e": {"Hf1": 1.81, "Hf2": 1.17, "Hf3": 0.75, "Hf4": 1.43, "Hf5": 1.05, "Hf6": 1.25}, "mean_basin_volumes_Å3": {"Ga": 23.7, "Hf": 15.6, "N": 11.9}}, "ground_state": {"method": "r²SCAN", "program": "our DFT code", "energy_above_hull_meV_per_atom": 104, "magnetic_order": "none"}, "run_times": {"this_property": ["Our DFT code, r²SCAN single point with Bader charges (20 atoms, 300 k-points): 65 s on 16 vCPUs (Intel Xeon)."]}}